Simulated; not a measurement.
{"formula": "Sr3MgP", "space_group": "Pm-3m", "property": "magnetic ground state among collinear orders", "method": {"name": "r²SCAN+rVV10", "program": "dft", "known_error": "On insulators without a U in our tests, it told rightly whether a magnet has a net moment or is an antiferromagnet in 124 of 135, missed measured ordered moments by 0.4 μB on average, and gave an order to 9 of 22 that really have none. Its competing phases and elements may have used any of our builds. Put on one zero, their energies agreed within 0.13 meV per atom in nine of ten, but about one magnetic run in fifty ended in another state."}, "notes": ["The moments are spins alone, and a site's is that within a sphere whose radius is about 0.4 of its atom's shortest bond."], "caution": "Some of these results are doubtful; see the notes after them.", "values": {"magnetic_order": "antiferromagnetic", "kind_of_order_is_decided_in_this_method": true, "net_moment_μB_per_formula_unit": 0.0, "site_moments_μB": {"Mg": [0.44, -0.44]}, "list_of_orders": [{"order": "the ground state's order (spins opposed in all of the Mg–Mg pairs at 5.90 Å)", "energy_meV_per_magnetic_atom": -126}, {"order": "spins opposed in 2/3 of the Mg–Mg pairs at 5.90 Å (0.3 μB on Mg)", "energy_meV_per_magnetic_atom": -94}, {"order": "weak moments", "energy_meV_per_magnetic_atom": -55}, {"order": "parallel spins (0.1 μB on Mg)", "energy_meV_per_magnetic_atom": 0}]}, "structure": {"cell": {"a": 5.899}, "sites": [["Sr", "3c", 0, 0.5, 0.5], ["Mg", "1a", 0, 0, 0], ["P", "1b", 0.5, 0.5, 0.5]], "relaxed_in": "r²SCAN+rVV10", "starting_structure": "a calculated one from the Alexandria database"}, "ground_state": {"method": "r²SCAN+rVV10", "program": "dft", "energy_above_hull_meV_per_atom": 105}, "notes_on_the_results": {"notes": ["By their coarse meshes of k-points, the list's energies can be several meV off.", "Spins are opposed in all of the Mg–Mg pairs at 5.90 Å and in none at 8.34 Å. The spins form alternating (111) layers, 3.4 Å apart.", "This is the lowest state found from five collinear starts. The list's distances and energies, per Mg, are from rougher runs with fewer k-points, on the structure relaxed from parallel spins. With the full k-points, and relaxed only where that promised a gain, this state lies 132 meV per Mg below parallel spins. Relaxing this order promised next to no gain, so its structure is the one to which the parallel start relaxed. The list leaves out the state without moments, which lies at +6.7. In the list, the states at −94, −55 and 0 are metals.", "In r²SCAN+rVV10, a gap as narrow as this crystal's is often half the real one, or less."]}}